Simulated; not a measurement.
{"formula": "Cs2SrPu2O7", "space_group": "Aem2", "property": "magnetic ground state among collinear orders", "method": {"name": "r²SCAN+U (U = 1 eV on Pu)", "program": "dft", "known_error": "Our tests don't give its error for the magnetic order of a compound of Np or Pu, and it can choose the wrong order, or give one to a crystal that really has none."}, "notes": ["The moments are spins alone, and a site's is that within a sphere whose radius is about 0.4 of its atom's shortest bond.", "A label such as O3 counts that element's sites, in the structure's order.", "The values with spin–orbit coupling rest on a further run, with no atom moved and the spins started along c. All the others leave it out. A small change in an actinide's spin doesn't show that the coupling matters little.", "The moments on plutonium are the spins alone, without the orbital moment, which opposes the spin and is usually as large or larger. The real moments on plutonium, and their order, may be quite different, or they may vanish.", "With spin–orbit coupling a gap in r²SCAN+U is usually too narrow, so it needn't be nearer the real one than the gap without."], "caution": "Some of these results are doubtful; see the notes after them.", "structure": {"cell": {"a": 6.07, "b": 23.788, "c": 6.104}, "sites": [["Cs", "8d", 0.2426, 0.0571, 0], ["Sr", "4c", 0.2546, 0.25, 0.0314], ["Pu", "8d", 0.2477, 0.1614, 0.5021], ["O", "4c", 0.1853, 0.25, 0.4852], ["O", "8d", 0.041, 0.1604, 0.2087], ["O", "8d", 0.2752, 0.0787, 0.5047], ["O", "8d", 0.4726, 0.1792, 0.7797]], "relaxed_in": "r²SCAN+U (U = 1 eV on Pu)", "starting_structure": "a calculated one from the Alexandria database"}, "values": {"magnetic_order": "antiferromagnetic", "kind_of_order_is_decided_in_this_method": true, "net_moment_μB_per_formula_unit": 0.0, "site_moments_μB": {"Pu": [2.66, -2.66], "O3": [0.1, -0.1], "O2": [0.05, -0.05], "O4": [0.04, -0.04]}, "with_spin_orbit": {"sizes_of_spin_moments_μB": {"Pu": 2.47}}, "without_it_on_the_same_k_points": {"sizes_of_spin_moments_μB": {"Pu": 2.66}}}, "ground_state": {"method": "r²SCAN+U", "program": "dft", "energy_above_hull_meV_per_atom": 21}, "notes_on_the_results": {"notes": ["By their coarse meshes of k-points, the list's energies can be several meV off.", "The runs in the list of orders had another structure, spin state or filling of the orbitals than the ground state, so their energies don't measure the coupling of its spins.", "The crystal's relaxation began in space group I4/mmm with 12 atoms in the primitive cell, and didn't keep that symmetry.", "Spins are opposed in all of the Pu–Pu pairs at 4.22 Å and in none at 4.28 Å. The spins form alternating (010) layers, 4.2 to 7.7 Å apart. In the usual tetragonal axes of the undistorted crystal, they are (001) layers. The pairs that O bridges at over 140° are Pu–O–Pu at 4.22 Å (159°), all opposed; and Pu–O–Pu at 4.28 Å (161°) and 4.32 Å (155°), all parallel.", "This is the lowest state found from 20 collinear starts. The list's distances and energies, per Pu, are from rougher runs with fewer k-points, on one structure from earlier in the search, far from the final one. With the two compared states relaxed and with the full k-points, this state lies 7.1 meV per Pu below parallel spins. The order that is lowest in the list ends 0.5 meV per Pu above this one. The list leaves out further states, from −71 up.", "Parallel spins gain 61 meV per Pu by a distortion that changes the crystal's symmetry, to which an opposed order led, and the comparison allows for that. Much of that gain may come from another filling of the f orbitals, and not from the atoms' moves.", "The electrons with a U may settle in several states, and this is the lowest that a search found in this cell. The orbitals with a U have less symmetry than the starting structure, and the atoms were free to follow. An order of f orbitals can distort a crystal far more here than it really does."]}}